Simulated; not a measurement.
{"formula": "Zr4ON", "space_group": "I4_1md", "property": "surface energy and work function", "of": {"face": "(1 0 1)", "terminations": ["Zr, with Zr2O at 0.25 Å, Zr at 0.47 Å and N at 1.47 Å beneath it as cut", "O, with Zr at 1.06 Å beneath it as cut"]}, "method": {"name": "r²SCAN on a slab", "program": "dft", "known_error": "In our r²SCAN tests, work functions were 0.2 eV too low on average and up to 0.7 (37 faces of 16 crystals), and five elements' mean surface energies within 21% of measurement; compounds' are untested."}, "notes": ["The surface stress is rough: in our test on one face of a metal, it went from 0.8 to 1.9 N/m with the mesh and the thickness.", "The cut breaks 33.7 Zr–Zr (3.17 to 3.35 Å), 10.4 Zr–O (2.24 to 2.31 Å) and 2.6 Zr–N (2.27 Å) bonds per nm², for the two new faces together.", "The slab's two sides differ, so its energy and stress are their means, and any pair of numbers is in the order of the terminations.", "The slab is bare and stoichiometric. A learned potential (PET-OMat) chose its cut and starting positions, from which r²SCAN relaxed it, with its middle held. A reconstruction may have been missed, and no other thickness was tried."], "values": {"mean_surface_energy_J_per_m2": 1.67, "work_function_eV": [3.92, 3.55], "mean_tensile_surface_stress_averaged_over_directions_N_per_m": 1.5, "outer_atoms_move_out_from_slab_middle_A": [{"Zr": -0.14}, {"O": -0.31}]}, "structure": {"cell": {"a": 7.646, "c": 6.593}, "sites": [["Zr", "8b", 0, 0.2067, 0], ["Zr", "8b", 0, 0.2073, 0.4922], ["O", "4a", 0, 0, 0.7466], ["N", "4a", 0, 0, 0.245]], "relaxed_in": "r²SCAN", "starting_structure": "a calculated one from the Alexandria database", "slab": {"atoms": 36, "thickness_A": 15.0, "surface_cell": {"a": 6.33, "b": 6.33, "gamma": 105.7}}}, "ground_state": {"method": "r²SCAN", "program": "dft", "energy_above_hull_meV_per_atom": 20, "magnetic_order": "none"}, "notes_on_the_results": {"notes": ["Another cut of this face gives 1.7 J/m², as the mean of its two sides."]}, "run_times": {"this_property": ["The learned potential PET-OMat, first guess at the structure, which DFT may not use (12 atoms): 11 s on 4 vCPUs (Intel Xeon).", "The learned potential PET-OMat, screening and relaxations of candidate slabs, 3 runs (at most 112 atoms): from 47 s (1 face) to 2.9 min (13 faces) on 16 vCPUs, summing to 4.7 min.", "r²SCAN relaxation in a fixed cell, 5 runs (cell with vacuum): from 34 s (36 atoms, 30 k-points, 5 steps) to 96 s (48 atoms, 24 k-points, 8 steps) on 16 vCPUs (AMD EPYC), summing to 4.6 min.", "r²SCAN single point, 8 runs: from 30 s (12 atoms, 972 k-points) to 72 s (24 atoms, 540 k-points) on 16 vCPUs (AMD EPYC), summing to 6.6 min.", "r²SCAN single point (12 atoms, 1,224 k-points): 5.4 min on 4 vCPUs (Intel Xeon Platinum 8375C).", "Together these used 4.6 vCPU-hours.", "These runs were for 5 cuts of its faces together."]}}